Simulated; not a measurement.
{"formula": "Y3Mg3IrCuGa", "space_group": "P-6", "property": "Bader charges", "method": {"name": "r²SCAN, with Bader's analysis of the density", "program": "our DFT code", "known_error": "In our tests on over 100 crystals, our DFT code's and VASP's mean charges of an element differed by 0.01 e in the median, and by about 0.3 e at most, in perchlorates, where our DFT code's match a calculation with all the electrons."}, "notes": ["A Bader charge is not an oxidation state: in a salt it's usually smaller, and in an alloy it also counts how the atoms share the space.", "Our own script averages the atoms' charges, and gives any maximum of the density on a bond between two like atoms of a non-metal or metalloid to those atoms.", "Electrons between the atoms, as in an electride, count as an atom's unless the density has a maximum there.", "The values leave out spin–orbit coupling."], "values": {"mean_charges_e": {"Y": 1.54, "Mg": 1.33, "Ir": -3.28, "Cu": -2.99, "Ga": -2.34}, "mean_basin_volumes_Å3": {"Y": 17.3, "Mg": 8.4, "Ir": 39.8, "Cu": 39.6, "Ga": 38.0}}, "structure": {"cell": {"a": 7.589, "c": 3.896}, "sites": [["Y", "3j", 0.3112, 0.0713, 0], ["Mg", "3k", 0.088, 0.663, 0.5], ["Ir", "1b", 0, 0, 0.5], ["Cu", "1c", "1/3", "2/3", 0], ["Ga", "1f", "2/3", "1/3", 0.5]], "relaxed_in": "r²SCAN", "starting_structure": "a calculated one from the Open Quantum Materials Database"}, "ground_state": {"method": "r²SCAN", "program": "our DFT code", "energy_above_hull_meV_per_atom": 10, "magnetic_order": "none"}, "run_times": {"this_property": ["Our DFT code, r²SCAN single point with Bader charges (9 atoms, 637 k-points): 37 s on 4 vCPUs (AMD EPYC)."]}}